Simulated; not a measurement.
{"formula": "CrRh2Zn", "space_group": "Fm-3m", "property": "relaxed structure and formation energy", "method": {"name": "r²SCAN", "program": "dft", "known_error": "On magnetic metals in our tests, it missed measured formation enthalpies by 0.08 eV per atom and volumes by 2% on average. Its competing phases and elements may have used any of our builds. Put on one zero, their energies agreed within 0.13 meV per atom in nine of ten, but about one magnetic run in fifty ended in another state."}, "notes": ["A learned potential took the relaxation's first steps, and DFT finished it. No distortion of lower symmetry was looked for, except any that an order of spins or orbitals brings, so the crystal may be unstable against one.", "The hull is built from a list of measured and predicted phases of these elements, in the same method. Most of those were relaxed by a learned potential and then loosely by DFT, which in a few left the potential's cell as it was.", "In our tests the cohesive energies of 22 transition metals missed by 0.4 eV per atom on average, and a compound carries its elements' errors in proportion.", "The states at the Fermi level are averaged over about 0.1 eV.", "The formation energy is relative to antiferromagnetic bcc Cr, fcc Rh and hcp Zn.", "Our list of phases has no other structure of this formula, so none was compared.", "r²SCAN puts the magnetic metals Cr, Fe and Co too low in energy beside many of their compounds, so one that has been made can seem unstable, most of all where that element is among its competing phases. In our tests, the formation energies of CoSb, Co₂P, Zr₂Co, HfCo₂, FeGe, FeSi and Cr₃Si lay about 0.1 to 0.2 eV per atom above measured ones, but those of Pt's alloys with Cr or Fe (CrPt₃, FePt, FePt₃ and Fe₃Pt) lay about as far below.", "r²SCAN can give a metal moments that are too large, or that the real one lacks, and can choose the wrong order."], "values": {"formation_energy_eV_per_atom": -0.324, "energy_above_hull_meV_per_atom": 0, "cohesive_energy_eV_per_atom": 4.28, "band_gap_eV": 0.0, "states_at_fermi_level_per_eV_per_atom": 0.37, "unenhanced_sommerfeld_coefficient_mJ_per_K2_per_mol_of_atoms": 0.86, "density_g_per_cm3": 10.02, "volume_Å3_per_atom": 13.39, "magnetic_order": "antiferromagnetic", "kind_of_order_is_decided_in_this_method": true, "net_moment_μB_per_formula_unit": 0.0, "dimensions_of_bonding": 3, "is_polar": false, "nearest_neighbours_Å": {"Cr–Rh": 2.59, "Rh–Zn": 2.59}, "neighbours": {"Cr": "8 Rh at 2.59 Å and 6 Zn at 2.99 Å", "Rh": "4 Cr at 2.59 Å, 4 Zn at 2.59 Å and 6 Rh at 2.99 Å", "Zn": "8 Rh at 2.59 Å and 6 Cr at 2.99 Å"}, "lowest_mixture_of_other_formulas": [{"formula": "CrRh3Zn2", "space_group": "Cmmm", "share_of_atoms": 0.75, "formation_energy_eV_per_atom": -0.377, "structure_is_by_analogy": true}, {"formula": "CrRh", "space_group": "P4/mmm", "share_of_atoms": 0.25, "formation_energy_eV_per_atom": -0.15, "structure_is_by_analogy": true}], "energy_above_that_mixture_meV_per_atom": -4}, "structure": {"cell": {"a": 5.983}, "sites": [["Cr", "4a", 0, 0, 0], ["Rh", "8c", 0.25, 0.25, 0.25], ["Zn", "4b", 0.5, 0.5, 0.5]], "relaxed_in": "r²SCAN", "before_relaxation": {"source": "a calculated one from the Alexandria database", "space_group": "Fm-3m", "cell": {"a": 6.031}, "sites": [["Cr", "4a", 0, 0, 0], ["Rh", "8c", 0.25, 0.25, 0.25], ["Zn", "4b", 0.5, 0.5, 0.5]]}}, "notes_on_the_results": {"notes": ["The relaxed crystal is itself among the listed phases, one built by analogy."]}, "run_times": {"relaxation_and_ground_state": ["The learned potential PET-OMat, first guess at the structure, which DFT may not use (4 atoms): 11 s on 4 vCPUs (AMD EPYC).", "r²SCAN single point, 7 runs: from 4 s (4 atoms, 9×9×9 k-mesh, light settings) to 14 s (8 atoms, 512 k-points, spin-polarised, light settings) on 4 vCPUs (AMD EPYC), summing to 61 s.", "r²SCAN single point, 4 runs (spin-polarised): from 7 s (16 atoms, 256 k-points, light settings) to 34 s (16 atoms, 1,024 k-points) on 16 vCPUs (AMD EPYC), summing to 66 s.", "r²SCAN relaxation (4 atoms, 9×9×9 k-mesh, spin-polarised, 4 steps): 7 s on 4 vCPUs (AMD EPYC).", "r²SCAN relaxation, 3 runs (spin-polarised): from 11 s (4 atoms, 16×16×16 k-mesh, 5 steps) to 69 s (16 atoms, 1,024 k-points, 4 steps) on 16 vCPUs (AMD EPYC), summing to 1.7 min.", "r²SCAN single point with band energies (16 atoms, 1,024 k-points, bands at 112 k-points, spin-polarised): 50 s on 16 vCPUs (AMD EPYC).", "Together these used 64 vCPU-minutes."]}}